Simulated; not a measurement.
{"formula": "VNi5In", "space_group": "P4/mmm", "property": "plasma frequency and Fermi velocity", "method": {"name": "r²SCAN", "program": "The DFT code and BoltzTraP2 26.3.1", "known_error": "In our tests on 28 metals, its plasma frequencies missed the measured ones by 13% in the median and were mostly too high, most of all in the magnets Fe and FeSn, at 1.7 and 2.6 times the measured."}, "notes": ["BoltzTraP2 interpolated the bands from 525 irreducible k-points. The sums over the Fermi surface are at 300 K, without spin–orbit coupling. The plasma frequency is Drude's, unscreened. All electrons are taken to have one mean free path λ, which isn't calculated. Correlations that make electrons heavier are left out."], "values": {"plasma_frequency_eV": 2.11, "rms_fermi_velocity_1e5_m_per_s": 2.62, "resistivity_times_mean_free_path_1e-16_ohm_m2": 34.8, "lowest_plasma_frequency_eV": 1.89, "highest_plasma_frequency_eV": 2.51, "resistivity_times_mean_free_path_along_best_axis_1e-16_ohm_m2": 26.9, "resistivity_times_mean_free_path_along_worst_axis_1e-16_ohm_m2": 40.8}, "structure": {"cell": {"a": 3.517, "c": 7.326}, "sites": [["V", "1a", 0, 0, 0], ["Ni", "1c", 0.5, 0.5, 0], ["Ni", "4i", 0, 0.5, 0.2308], ["In", "1d", 0.5, 0.5, 0.5]], "relaxed_in": "r²SCAN", "starting_structure": "a calculated one from the Alexandria database"}, "ground_state": {"method": "r²SCAN", "program": "dft", "energy_above_hull_meV_per_atom": 99, "magnetic_order": "none"}, "notes_on_the_results": {"notes": ["The plasma frequency is 1.89 eV in the ab plane and 2.51 along c, with a root mean square of 2.11. On their own k-mesh, these sums have 0.32 states per eV and atom at the Fermi level.", "The resistivity times λ is 40.8 × 10⁻¹⁶ Ω m² in the ab plane and 26.9 along c, with a harmonic mean of 34.8."]}, "run_times": {"this_property": ["r²SCAN single point with band energies, 4 runs (7 atoms, 486 k-points): from 10 s (bands at 92 k-points) to 34 s (bands at 320 k-points) on 4 vCPUs, summing to 76 s.", "r²SCAN single point with band energies (7 atoms, 486 k-points, bands at 525 k-points): 8 s on 16 vCPUs (AMD EPYC).", "BoltzTraP2, band interpolation and Boltzmann transport, 3 runs (7 atoms, 6 bands): from 3 s (92 irreducible k-points) to 6 s (525 irreducible k-points) on 4 vCPUs (AMD EPYC), summing to 14 s.", "Together these used 8.1 vCPU-minutes."]}}